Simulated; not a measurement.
{"material": "In", "space_group": "I4/mmm (139)", "method": "Plane-wave PAW DFT in our DFT code, on a perfect, fully ordered crystal, which may really be disordered, or stable only at another pressure or temperature. The main method, r²SCAN, relaxed it at 0 K within its space group, and searched its primitive cell for a lower electronic or magnetic state. Its Fermi surface is in r²SCAN, PBEsol, LAK (the meta-GGA of Lebeda, Aschebrock and Kümmel), HSE06 and r²SCAN with spin–orbit coupling, all from that structure and any moments, with no further search. Spin–orbit coupling is left out unless it's named. The interpolated bands were cut into sheets at a row of energies, for a thermal mean at 295 K, and Chambers's formula was summed over the electrons' semiclassical orbits on them, without magnetic breakdown. Except in any section on phonons, the scattering isn't calculated. Every state is assumed to have either the same mean free path λ or the same relaxation time, whose size then cancels from the weak-field Hall coefficient.", "definitions": "The Hall tensor R is that of E = (R B) × J, and is negative for electrons. Its mean is a third of its trace. The Hall density is 1/|eR|, from that mean, and counts the carriers only for a single round pocket. ρλ is the resistivity times an equal path, and its mean is that of the mean conductivity. The Hall mobility is the size of the mean R over the mean resistivity, so in an anisotropic metal it mixes directions. It's left out where the anisotropy is extreme, or puts it above the mobility for every choice of axes. The ballistic conductance is per area of the named plane. x lies along a, y in the plane of a and b, and z at right angles to both.", "tests": "Our tests, as shares of a Hall tensor's largest component (or of 0.5e-10 m³/C, if that is more), for assumed scattering: in the main method, finer meshes and sheets moved about 4,000 metals' tensors at 0 K by a median 0.3%, about one in 100 by over 10%, and the worst by 56%. Our own sum over the triangles stands in for the orbits where the usual sheets failed, where ρλ differs over tenfold between directions, or where the tensors at 0 and 295 K lie very far apart. In PBEsol, VASP with BoltzTraP2 repeated 131 cells of up to 8 atoms within a median 2.5% for equal paths and 5% for equal times, though a tenth were over about 20% off, and the worst 73%. The finer settings moved the mean transverse magnetoresistance at 100 T nm by a median 0.3% of itself and up to 20%, where it's over 0.001%. HSE06's k-mesh is twice as coarse as the others', and neither it nor the phonons' meshes were tested.", "lab_check": "Our Hall coefficients missed their lab check, which was fixed beforehand for equal paths. In 16 nonmagnetic elements at room temperature, the main method's differed from the measured ones by a median 59%, and had the wrong sign in 5 of the 14 that aren't near zero. For equal times they differed by 41%, with one of those signs wrong and another value near zero, and with the phonons' own scattering by 24% (in 15), with none wrong. Most of the measurements were taken at second hand, and one doubtful one was left out.", "series": ["Elemental metals: Hall coefficients"], "doubts": ["Some of these results are doubtful; see the notes after them."], "with_the_phonons'_scattering": {"method": "The linearised Boltzmann equation was solved at 295 K, at each functional's own 0 K lattice and without spin–orbit coupling, with harmonic phonons and their couplings from density-functional perturbation theory. It leaves out thermal expansion, anharmonicity, defects and all other scattering. The mean free path is ρλ over the resistivity, averaged over three axes.", "by_method": {"r²SCAN": {"Hall_coefficient_1e-10_m3_C": {"field along a": 0.102, "field along c": 0.41, "mean": 0.204}, "resistivity_uohm_cm": {"along a": 9.81, "along c": 10.5, "mean": 10.0}, "mean_free_path_nm": 7.37, "Hall_mobility_cm2_V_s": 2.0, "cell_lengths_A": [3.232, 3.232, 5.033]}, "PBEsol": {"Hall_coefficient_1e-10_m3_C": {"field along a": -0.033, "field along c": 0.314, "mean": 0.083}, "resistivity_uohm_cm": {"along a": 7.01, "along c": 7.09, "mean": 7.04}, "mean_free_path_nm": 10.4, "Hall_mobility_cm2_V_s": 1.2, "cell_lengths_A": [3.223, 3.223, 4.921]}, "RPBE": {"Hall_coefficient_1e-10_m3_C": {"field along a": -0.229, "field along c": 0.086, "mean": -0.124}, "resistivity_uohm_cm": {"along a": 11.3, "along c": 11.4, "mean": 11.3}, "mean_free_path_nm": 7.1, "Hall_mobility_cm2_V_s": 1.1, "cell_lengths_A": [3.403, 3.403, 4.973]}}, "the_resistivity's_lab_check": "This method passed its lab check on elemental metals. At room temperature the main method differed from the measured phonon-limited resistivities of 7 nonmagnetic cubic metals by 8% on average (6 too low), and gave no value for one hexagonal one. In the one magnet, whose scattering by spins it leaves out, it was 55% too low. It differed from less certain values for Ru by 13% on average (all too low).", "notes_on_the_results": {"doubts": ["With the phonons' scattering, the methods disagree on the mean Hall coefficient's sign."]}}, "Hall_coefficient_at_295_K_for_assumed_scattering_1e-10_m3_C": {"r²SCAN": {"equal_mean_free_paths": {"field along a": -0.334, "field along c": 0.959, "mean": 0.097}, "equal_relaxation_times": {"field along a": -0.414, "field along c": 0.288, "mean": -0.18}}, "PBEsol": {"equal_mean_free_paths": {"field along a": -0.257, "field along c": 1.1, "mean": 0.195}, "equal_relaxation_times": {"field along a": -0.414, "field along c": 0.258, "mean": -0.19}}, "LAK": {"equal_mean_free_paths": {"field along a": -0.32, "field along c": 0.913, "mean": 0.091}, "equal_relaxation_times": {"field along a": -0.405, "field along c": 0.304, "mean": -0.169}}, "HSE06": {"equal_mean_free_paths": {"field along a": -0.31, "field along c": 0.963, "mean": 0.115}, "equal_relaxation_times": {"field along a": -0.409, "field along c": 0.261, "mean": -0.186}}, "r²SCAN with spin–orbit coupling": {"equal_mean_free_paths": {"field along a": -0.273, "field along c": 0.973, "mean": 0.142}, "equal_relaxation_times": {"field along a": -0.365, "field along c": 0.255, "mean": -0.158}}}, "its_mean_for_equal_paths": {"sign": "All 5 methods with a value have it positive, though they share that assumption.", "range_across_methods_1e-10_m3_C": 0.104, "as_percent_of_their_mean_size": 81.0, "equal_times_give_the_opposite_sign_in": ["r²SCAN", "PBEsol", "LAK", "HSE06", "r²SCAN with spin–orbit coupling"]}, "by_band_in_r²SCAN_for_equal_paths": {"about": "The bands near the Fermi level, upwards in energy, but for those with next to no part. Two that a screw axis sticks together on a face of the zone count as one.", "bands": [{"percent_of_the_conductivity": 87.6, "part_of_the_mean_Hall_coefficient_1e-10_m3_C": 0.979}, {"percent_of_the_conductivity": 12.4, "part_of_the_mean_Hall_coefficient_1e-10_m3_C": -0.882}]}, "magnetoresistance": {"about": "The rise of the resistivity in a field, in % and to no finer than 0.001, for equal paths. It depends only on the field times the path. A mean is over fields and currents along x, y and z. These values have no lab check.", "transverse_mean": {"r²SCAN": {"100 T nm": 0.79, "1000 T nm": 18.0}, "PBEsol": {"100 T nm": 0.84, "1000 T nm": 18.0}, "LAK": {"100 T nm": 0.73, "1000 T nm": 18.0}, "HSE06": {"100 T nm": 0.8, "1000 T nm": 18.0}, "r²SCAN with spin–orbit coupling": {"100 T nm": 0.68, "1000 T nm": 17.0}}, "longitudinal_mean": {"r²SCAN": {"100 T nm": 0.31, "1000 T nm": 6.8}, "PBEsol": {"100 T nm": 0.37, "1000 T nm": 7.2}, "LAK": {"100 T nm": 0.27, "1000 T nm": 6.4}, "HSE06": {"100 T nm": 0.33, "1000 T nm": 6.9}, "r²SCAN with spin–orbit coupling": {"100 T nm": 0.23, "1000 T nm": 6.1}}, "in_r²SCAN_at_100_T_nm": {"field along x": {"current along x": 0.38, "current along y": 0.8, "current along z": 0.88}, "field along y": {"current along x": 0.8, "current along y": 0.38, "current along z": 0.88}, "field along z": {"current along x": 0.68, "current along y": 0.67, "current along z": 0.17}}}, "Fermi_surface": {"r²SCAN": {"rho_lambda_1e-16_ohm_m2": {"along a": 7.54, "along c": 7.08, "mean": 7.38}, "mean_speed_1e5_m_s": 17.1, "ballistic_conductance_1e15_S_m2": {"(001)": 1.08, "(100)": 0.964, "(110)": 1.04, "(101)": 1.02, "(111)": 1.02}}, "PBEsol": {"rho_lambda_1e-16_ohm_m2": {"along a": 7.48, "along c": 7.34, "mean": 7.43}, "mean_speed_1e5_m_s": 16.1, "ballistic_conductance_1e15_S_m2": {"(001)": 1.05, "(100)": 0.971, "(110)": 1.04, "(101)": 1.01, "(111)": 1.02}}, "LAK": {"rho_lambda_1e-16_ohm_m2": {"along a": 7.53, "along c": 6.87, "mean": 7.29}, "mean_speed_1e5_m_s": 17.5, "ballistic_conductance_1e15_S_m2": {"(001)": 1.1, "(100)": 0.968, "(110)": 1.05, "(101)": 1.02, "(111)": 1.03}}, "HSE06": {"rho_lambda_1e-16_ohm_m2": {"along a": 7.46, "along c": 7.12, "mean": 7.35}, "mean_speed_1e5_m_s": 18.3, "ballistic_conductance_1e15_S_m2": {"(001)": 1.08, "(100)": 0.975, "(110)": 1.04, "(101)": 1.02, "(111)": 1.03}}, "r²SCAN with spin–orbit coupling": {"rho_lambda_1e-16_ohm_m2": {"along a": 7.66, "along c": 7.18, "mean": 7.49}, "mean_speed_1e5_m_s": 17.0, "ballistic_conductance_1e15_S_m2": {"(001)": 1.06, "(100)": 0.949, "(110)": 1.02, "(101)": 1.0, "(111)": 1.01}}}, "at_0_K": {"Hall_coefficient_1e-10_m3_C": {"r²SCAN": {"equal_mean_free_paths": {"field along a": -0.336, "field along c": 0.952, "mean": 0.093}, "equal_relaxation_times": {"field along a": -0.414, "field along c": 0.288, "mean": -0.18}}}, "largest_change_of_a_component_with_finer_meshes_and_sheets_in_r²SCAN": {"equal_mean_free_paths": {"1e-10_m3_C": 0.0, "percent_of_the_largest_component": 0.0}, "equal_relaxation_times": {"1e-10_m3_C": 0.0, "percent_of_the_largest_component": 0.1}}}, "copper_calculated_likewise": {"Hall_coefficient_at_295_K_1e-10_m3_C": {"with_the_phonons'_scattering": {"r²SCAN": -0.399, "PBEsol": -0.389, "RPBE": -0.477}, "equal_mean_free_paths": {"r²SCAN": -0.357, "PBEsol": -0.358, "LAK": -0.35, "HSE06": -0.375}, "equal_relaxation_times": {"r²SCAN": -0.452, "PBEsol": -0.453, "LAK": -0.444, "HSE06": -0.472}}, "transverse_magnetoresistance_at_100_T_nm_percent": {"r²SCAN": 0.027, "PBEsol": 0.027, "LAK": 0.027, "HSE06": 0.028}}, "structure_in_r²SCAN": {"conventional_cell": {"lengths_A": [3.2317, 3.2317, 5.0327], "angles_deg": [90.0, 90.0, 90.0]}, "primitive_vectors_A": [[-1.6159, 1.6159, 2.5163], [1.6159, -1.6159, 2.5163], [1.6159, 1.6159, -2.5163]], "fractional_sites": [["In", 0.0, 0.0, 0.0]]}, "notes_on_the_results": {"doubts": ["The mean Hall coefficient's sign depends on the scattering: r²SCAN's for equal paths is the opposite of that for equal times and the phonons' own scattering in RPBE, and so may be wrong.", "In r²SCAN its bands' parts of the mean Hall coefficient for equal paths nearly cancel, so unequal scattering could change even its sign."]}, "run_times": ["r²SCAN relaxation of the crystal, with a search for lower electronic states, in our DFT code (1 atoms): 131 s on 32 vCPUs (Intel Xeon).", "r²SCAN Fermi sheets at 295 K, with their orbits in a magnetic field, in our DFT code (1 atoms): 478 s on 16 vCPUs (Intel Xeon).", "r²SCAN Fermi sheets at 0 K, with their orbits in a magnetic field, in our DFT code, 2 runs (1 atoms): 33 to 74 s each on 16 vCPUs (Intel Xeon).", "PBEsol Fermi sheets at 295 K, with their orbits in a magnetic field, in our DFT code (1 atoms): 170 s on 16 vCPUs (AMD EPYC).", "LAK Fermi sheets at 295 K, with their orbits in a magnetic field, in our DFT code (1 atoms): 173 s on 16 vCPUs (Intel Xeon).", "HSE06 Fermi sheets at 295 K, with their orbits in a magnetic field, in our DFT code (1 atoms): 237 s on 16 vCPUs (Intel Xeon).", "r²SCAN with spin–orbit coupling Fermi sheets at 295 K, with their orbits in a magnetic field, in our DFT code (1 atoms): 158 s on 16 vCPUs (Intel Xeon).", "r²SCAN phonons and their Hall coefficient, in our DFT code (1 atoms): 703 s on 32 vCPUs (Intel Xeon).", "PBEsol relaxation of the crystal, with a search for lower electronic states, in our DFT code (1 atoms): 42 s on 32 vCPUs (AMD EPYC).", "PBEsol phonons and their Hall coefficient, in our DFT code (1 atoms): 961 s on 32 vCPUs (Intel Xeon).", "RPBE relaxation of the crystal, with a search for lower electronic states, in our DFT code (1 atoms): 56 s on 32 vCPUs (AMD EPYC).", "RPBE phonons and their Hall coefficient, in our DFT code (1 atoms): 398 s on 32 vCPUs (Intel Xeon)."]}